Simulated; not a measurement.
{"formula": "Ba2AuGeSi2", "space_group": "Fmmm", "property": "Mössbauer parameters", "of": {"nucleus": "197Au"}, "method": {"name": "r²SCAN", "program": "dft", "known_error": "Those of linear gold(I) were 11 to 38% too small, and those of square-planar gold(III) up to 1.9 mm/s off, most of all where the measured one is near zero."}, "notes": ["Spin–orbit coupling is left out, which can move the gradients at and beside Au. In our tests it moved some heavy elements' by next to nothing, and Bi's in Bi₂Se₃ by over half.", "The line was fitted to shifts from −1.47 to +2.45 mm/s, so one outside that range may be further off."], "values": {"sites": {"Au": {"isomer_shift_mm_per_s": null, "quadrupole_splitting_mm_per_s": 4.56, "Vzz_1e21_V_per_m2": 41.9, "asymmetry": 0.4, "Vzz_axis": "along b"}}}, "structure": {"cell": {"a": 8.598, "b": 10.033, "c": 14.893}, "sites": [["Ba", "8f", 0.25, 0.25, 0.25], ["Ba", "8h", 0, 0.2451, 0], ["Au", "8i", 0, 0, 0.3399], ["Ge", "8i", 0, 0, 0.1626], ["Si", "16n", 0.2478, 0, 0.08]], "relaxed_in": "r²SCAN", "starting_structure": "a calculated one from the Open Quantum Materials Database"}, "ground_state": {"method": "r²SCAN", "program": "dft", "energy_above_hull_meV_per_atom": 0, "magnetic_order": "none"}, "notes_on_the_results": {"notes": ["The parameters are for atoms at rest. Velocities are for the γ ray of 77.3 keV. The splitting has the sign of eQVzz, for the ground level's tabulated quadrupole moment Q of +547 mb (Stone, IAEA, INDC(NDS)-0833, 2021).", "At Au the isomer shift comes out as +3.77 mm/s.", "By Löwdin's projections in the DFT code, Au's d orbitals hold 9.60 electrons, and dxy + dx²−y² − (dxz + dyz)/2 − dz² is −0.05, with z along the axis of Vzz. These counts move charge from anions to cations, so they compare only between sites with like neighbours, and to about 0.03 electron. A positive imbalance makes Vzz more positive, but uneven p orbitals, which aren't counted, often outweigh it.", "The isomer shift is against a source in Pt, from the density at the nucleus by a straight line that is fitted to the measured shifts of 12 sites. It misses those by nearly a fifth of their range, so the shift isn't given as a value."]}, "run_times": {"this_property": ["r²SCAN single point with electric field gradients (12 atoms, 600 k-points): 44 s on 4 vCPUs (Intel Xeon).", "r²SCAN single point with electric field gradients on a coarser k-mesh as a check (12 atoms, 288 k-points): 39 s on 4 vCPUs (Intel Xeon).", "r²SCAN single point (12 atoms, 288 k-points): 8 s on 16 vCPUs (AMD EPYC).", "Together these used 7.7 vCPU-minutes."]}}